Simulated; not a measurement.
{"formula": "MnPtO4", "space_group": "I4_1md", "property": "band gap", "method": {"name": "HSE06, without phonons or spin–orbit coupling, but for the values that name the coupling", "program": "dft", "known_error": "In our tests on 44 magnetic insulators of 3d metals, HSE06 missed the measured gap, mostly an edge of absorption, by 0.7 eV on average, and was usually too wide."}, "notes": ["Whether the gap is direct is judged in the zone of the magnetic cell, which is twice as large as the crystal's primitive cell and folds its bands.", "HSE06 can hold up moments and open a false gap in a compound that is really a metal, as many with one d electron or a mixed valence are.", "That is with the moments along c, and is only an estimate, since a magnet's band edges may be other states in the two methods.", "The remaining notes are on the crystal's structure and ground state.", "r²SCAN+U can choose the wrong magnetic order, or give one to a crystal that really has none."], "structure": {"cell": {"a": 6.326, "c": 6.041}, "sites": [["Mn", "4a", 0, 0, 0], ["Pt", "4a", 0, 0, 0.4972], ["O", "8b", 0, 0.1896, 0.7584], ["O", "8b", 0, 0.1958, 0.2369]], "relaxed_in": "r²SCAN+U (U = 1.7 eV on Mn)", "starting_structure": "a calculated one from the Alexandria database"}, "values": {"band_gap_eV": 1.27, "gap_type": "indirect", "least_direct_gap_eV": 1.48, "band_gap_with_spin_orbit_eV": 1.28, "sizes_of_the_largest_moments_within_atomic_spheres_μB": {"Mn": 2.58}}, "ground_state": {"method": "r²SCAN+U", "program": "dft", "energy_above_hull_meV_per_atom": 20, "band_gap_eV": 0.13, "band_gap_with_spin_orbit_eV": 0.14, "magnetic_order": "antiferromagnetic"}, "notes_on_the_results": {"notes": ["The gap with spin–orbit coupling is HSE06's, plus the 0.01 eV that the coupling adds to the gap in r²SCAN+U on this structure.", "The coupling changes the ground state's gap by at most a third, and on average narrows its direct gaps by under a third of the least one, so the bands are taken not to be inverted by it."]}, "run_times": {"this_property": ["HSE06 single point with band energies, 2 runs (24 atoms, 32 k-points, bands at 6 k-points, spin-polarised): 83 to 88 s each on 16 vCPUs (AMD EPYC)."]}}